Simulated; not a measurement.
{"formula": "CH8GaN", "space_group": "C2/c", "property": "effective masses", "method": {"name": "r²SCAN+rVV10 without spin–orbit coupling or phonons, as the bare bands' conductivity masses, averaged over each edge's carriers at 300 K", "program": "The DFT code and BoltzTraP2 26.3.1"}, "notes": ["A carrier's mass is the harmonic mean over directions.", "The distance to the next band is the least at one k-point, among the states within 0.1 eV of the edge.", "The remaining notes are on the crystal's structure and ground state.", "In a crystal of molecules, the gap in r²SCAN+rVV10 was typically 35 to 45% narrower than by G₀W₀ in our tests."], "caution": "Some of these results are doubtful; see the notes after them.", "structure": {"cell": {"a": 18.355, "b": 4.831, "c": 12.082, "beta": 129.73}, "sites": [["N", "8f", 0.1115, 0.1419, 0.1913], ["H", "8f", 0.0471, 0.0478, 0.1376], ["H", "8f", 0.052, 0.1779, 0.9072], ["H", "8f", 0.0777, 0.4832, 0.2588], ["H", "8f", 0.0881, 0.3538, 0.5489], ["H", "8f", 0.126, 0.1962, 0.3793], ["H", "8f", 0.1603, -0.0147, 0.2369], ["H", "8f", 0.2002, 0.4093, 0.3677], ["H", "8f", 0.2274, 0.3096, 0.1253], ["Ga", "8f", 0.1198, 0.3442, 0.0517], ["C", "8f", 0.13, 0.3174, 0.3071]], "relaxed_in": "r²SCAN+rVV10", "starting_structure": "a measured one from the Crystallography Open Database"}, "values": {"electron_mass_mₑ": 0.95, "electron_masses_by_direction_mₑ": {"at 17° from the normal to the bc plane": 0.75, "along b": 1.1, "at 17° from c": 1.2}, "electron_density_of_states_mass_mₑ": 0.91, "effective_density_of_conduction_states_at_300_K_per_cm3": 2.2e+19, "conduction_bottom_at": "Γ", "distance_to_the_next_conduction_band_eV": 0.54, "hole_mass_mₑ": 3.4, "hole_masses_by_direction_mₑ": {"at 9° from a": 2.8, "at 9° from the normal to the ab plane": 3.4, "along b": 4.4}, "hole_density_of_states_mass_mₑ": 4.5, "effective_density_of_valence_states_at_300_K_per_cm3": 2.4e+20, "valence_top_at": "Γ", "distance_to_the_next_valence_band_eV": 0.0}, "ground_state": {"method": "r²SCAN+rVV10", "program": "dft", "energy_above_hull_meV_per_atom": 110, "magnetic_order": "none"}, "notes_on_the_results": {"notes": ["The remaining notes are on the crystal's structure and ground state.", "Its volume ends 7% smaller than in the measured structure from which it began. The calculation leaves out thermal and zero-point expansion."], "on_the_method": {"known_error": "We have no test on crystals of molecules or on bands as narrow as its holes', whose masses depend strongly on the functional, and whose real carriers often hop as small polarons."}}, "run_times": {"this_property": ["r²SCAN+rVV10 single point with band energies, 7 runs (44 atoms, 24 k-points): from 7 s (bands at 1 k-point) to 27 s (bands at 320 k-points) on 16 vCPUs (AMD EPYC), summing to 2.0 min.", "BoltzTraP2, band interpolation and Boltzmann transport (44 atoms, 7 bands, 565 irreducible k-points): 23 s on 4 vCPUs (AMD EPYC).", "Together these used 34 vCPU-minutes."]}}